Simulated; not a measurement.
{"formula": "C13H9N3O6S2", "space_group": "P-1", "property": "spin–orbit splittings at the band edges", "method": {"name": "r²SCAN with spin–orbit coupling", "program": "dft", "known_error": "In our tests on 11 semiconductors with no atom heavier than tellurium, r²SCAN's split-off energies were typically 5% under the measured ones (in Carrier and Wei, arXiv:cond-mat/0403409), while its gaps are usually too narrow, and its spin splittings have had only one test against measurement (Sakano et al., arXiv:1205.3005)."}, "notes": ["The bands, and so the gap, were made self-consistent with spin–orbit coupling, with no atom moved.", "The crystal has an inversion, which with time reversal keeps every level twofold, so no band's spins are split.", "Coordinates of k are in the reciprocal axes of the conventional cell."], "caution": "The crystal's structure or ground state is in some doubt; see the notes after the results.", "values": {"r²SCAN_gap_without_the_coupling_eV": 1.63, "r²SCAN_gap_with_the_coupling_eV": 1.63, "valence_top_at": "near k = (0.02, −0.46, 0.35)", "conduction_bottom_at": "near k = (0.44, 0.54, −0.35)", "valence_spin_splitting_meV": 0, "valence_spin_splitting_coefficient_α_eV_Å": 0, "conduction_spin_splitting_meV": 0, "conduction_spin_splitting_coefficient_α_eV_Å": 0}, "structure": {"cell": {"a": 6.636, "b": 8.847, "c": 12.602, "alpha": 83.09, "beta": 88.13, "gamma": 71.25}, "sites": [["C", "2i", 0.0971, 0.0576, 0.2344], ["C", "2i", 0.0937, 0.0552, 0.3431], ["C", "2i", 0.1221, 0.5352, 0.7571], ["C", "2i", 0.169, 0.8994, 0.2051], ["C", "2i", 0.2232, 0.3596, 0.7505], ["C", "2i", 0.2178, 0.7791, 0.2918], ["C", "2i", 0.27, 0.2419, 0.8398], ["C", "2i", 0.2629, 0.2962, 0.652], ["C", "2i", 0.2927, 0.6208, 0.2627], ["C", "2i", 0.2983, 0.6232, 0.1538], ["C", "2i", 0.329, 0.1341, 0.6403], ["C", "2i", 0.3384, 0.0782, 0.8324], ["C", "2i", 0.3651, 0.0266, 0.7322], ["H", "2i", 0.0159, 0.5543, 0.8253], ["H", "2i", 0.0323, 0.592, 0.6845], ["H", "2i", 0.0528, 0.1657, 0.1788], ["H", "2i", 0.0475, 0.1563, 0.3891], ["H", "2i", 0.2429, 0.5922, 0.7673], ["H", "2i", 0.3404, 0.5115, 0.3177], ["H", "2i", 0.3475, 0.5215, 0.1086], ["H", "2i", 0.3527, 0.0943, 0.5617], ["H", "2i", 0.3714, -0.0072, 0.9035], ["O", "2i", 0.1736, 0.3637, 0.4737], ["O", "2i", 0.2526, 0.1824, 0.0226], ["O", "2i", 0.2446, 0.4232, 0.9618], ["O", "2i", 0.2943, 0.5232, 0.5516], ["O", "2i", 0.4511, 0.7629, 0.8065], ["O", "2i", 0.4609, 0.8118, 0.6339], ["N", "2i", 0.2527, 0.2865, 0.9491], ["N", "2i", 0.2403, 0.4035, 0.5519], ["N", "2i", 0.4315, 0.8545, 0.7236], ["S", "2i", 0.1755, 0.8631, 0.4103], ["S", "2i", 0.2152, 0.8151, 0.0866]], "relaxed_in": "r²SCAN+rVV10", "starting_structure": "a measured one from the Crystallography Open Database"}, "ground_state": {"method": "r²SCAN+rVV10", "program": "dft", "energy_above_hull_meV_per_atom": 529, "magnetic_order": "none"}, "notes_on_the_results": {"notes": ["Without the coupling, neither edge is a threefold level that lies clear of the other bands, so no split-off energy is given.", "The remaining notes are on the crystal's structure and ground state.", "In our tests on crystals of molecules, so narrow a gap in r²SCAN+rVV10 was typically 25 to 40% narrower than HSE06's, which may itself be too narrow."]}, "run_times": {"this_property": ["r²SCAN single point, 2 runs (66 atoms): 11 s (18 k-points) and 23 s (72 k-points) on 16 vCPUs (AMD EPYC).", "r²SCAN single point with band energies, 3 runs (66 atoms, 18 k-points): from 19 s (bands at 30 k-points) to 30 s (bands at 89 k-points) on 16 vCPUs (AMD EPYC), summing to 71 s.", "r²SCAN+SOC single point with band energies (66 atoms, 18 k-points, with a search for the band edges over many further k-points): 31 s on 16 vCPUs (AMD EPYC).", "Together these used 36 vCPU-minutes."]}}